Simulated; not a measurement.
{"formula": "KFeAlH6", "space_group": "P312", "property": "spin–orbit splittings at the band edges", "method": {"name": "r²SCAN with spin–orbit coupling", "program": "dft", "known_error": "In our tests on 11 semiconductors with no atom heavier than tellurium, r²SCAN's split-off energies were typically 5% under the measured ones (in Carrier and Wei, arXiv:cond-mat/0403409), while its gaps are usually too narrow, and its spin splittings have had only one test against measurement (Sakano et al., arXiv:1205.3005)."}, "notes": ["The bands, and so the gap, were made self-consistent with spin–orbit coupling, with no atom moved.", "Coordinates of k are in the reciprocal axes of the conventional cell.", "The remaining notes are on the crystal's structure and ground state.", "The gap in r²SCAN is typically 20 to 30% too narrow, by our tests."], "values": {"r²SCAN_gap_without_the_coupling_eV": 1.77, "r²SCAN_gap_with_the_coupling_eV": 1.72, "valence_top_at": "near k = (0.33, 0.33, 0.17)", "conduction_bottom_at": "near k = (0.33, 0.33, 0.42)", "valence_spin_splitting_meV": 78, "conduction_spin_splitting_meV": 20}, "structure": {"cell": {"a": 4.295, "c": 5.839}, "sites": [["K", "1a", 0, 0, 0], ["Fe", "1d", "1/3", "2/3", 0.5], ["Al", "1f", "2/3", "1/3", 0.5], ["H", "6l", 0.0391, 0.3821, 0.3328]], "relaxed_in": "r²SCAN", "starting_structure": "a calculated one from the Alexandria database"}, "ground_state": {"method": "r²SCAN", "program": "dft", "energy_above_hull_meV_per_atom": 0, "magnetic_order": "none"}, "notes_on_the_results": {"notes": ["Without the coupling, neither edge is a threefold level that lies clear of the other bands, so no split-off energy is given.", "Spins at the valence edge: the band's two branches lie 78 meV apart, with their spins along [0 0 1]. The edge is a valley away from the k-points at which time reversal makes them meet, so it has no linear coefficient. Of such points the band comes nearest to the edge at M, 137 meV lower, near which its branches part by 2αk, with α of 0.21 eV Å roughly along [0 1 0] and next to nothing across it.", "Spins at the conduction edge: the band's two branches lie 20 meV apart, with their spins along [0 0 1]. The edge is a valley away from the k-points at which time reversal makes them meet, so it has no linear coefficient."]}, "run_times": {"this_property": ["r²SCAN+SOC single point with band energies (9 atoms, 108 k-points, with a search for the band edges over many further k-points): 8 s on 16 vCPUs (AMD EPYC)."]}}